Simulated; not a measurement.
{"formula": "Sr4NiTaO8", "space_group": "Cmmm", "property": "electric field gradients and quadrupole couplings", "method": {"name": "r²SCAN+U (U = 2.4 eV on Ni)", "program": "our DFT code", "known_error": "In our tests on 74 crystals, none a known magnet or with a U, 83 quadrupole couplings lay typically 10% from the measured ones, but small ones can be far off, and in four salts with nearly degenerate d orbitals Fe's Mössbauer splittings were mostly 1.6 to 3 times too large."}, "notes": ["The gradients are for atoms at rest. Vzz is the tensor's principal value of largest size. A coupling is the size of eQVzz/h, for the isotope's tabulated quadrupole moment Q (Stone, IAEA, INDC(NDS)-0833, 2021). A site's number counts its element's sites in the structure's order.", "Spin–orbit coupling is left out, which can move the gradients at and beside Ta. In our tests it moved some heavy elements' by next to nothing, and Bi's in Bi₂Se₃ by over half.", "The gradient at Ni is less sure than the known error says. In our repeats of gradients over 0.3 × 10²¹ V/m² that passed our other checks, our DFT code's and VASP's sizes differed by over a quarter at 17 of 48 sites of Ni and 12 of 44 of Ir, against 4% of all others.", "The gradients are those of the magnetic state, whose order, uneven filling of the orbitals or slight distortion can give a site a gradient or an asymmetry that the structure's symmetry forbids. Where it makes a site's atoms differ, the largest is given. An NQR line leaves out the hyperfine field of that order, which would split it.", "The remaining notes are on the crystal's structure and ground state.", "In our tests on oxides, the gap in r²SCAN with a U missed measured ones by 0.5 eV on average, and was about as often too wide as too narrow.", "r²SCAN+U can choose the wrong magnetic order, or give one to a crystal that really has none."], "caution": "The crystal's structure or ground state is in some doubt; see the notes after the results.", "values": {"sites": {"Sr1": {"Vzz_1e21_V_per_m2": -2.93, "asymmetry": 0.65, "isotope": "87Sr", "quadrupole_coupling_size_MHz": 21.6, "highest_NQR_line_MHz": 3.48}, "Sr2": {"Vzz_1e21_V_per_m2": -4.85, "asymmetry": 0.51, "isotope": "87Sr", "quadrupole_coupling_size_MHz": 35.8, "highest_NQR_line_MHz": 5.84}, "Ni": {"Vzz_1e21_V_per_m2": 7.78, "asymmetry": 0.02, "isotope": "61Ni", "quadrupole_coupling_size_MHz": 30.5, "highest_NQR_line_MHz": 15.2}, "Ta": {"Vzz_1e21_V_per_m2": 7.0, "asymmetry": 0.03, "isotope": "181Ta", "quadrupole_coupling_size_MHz": 536, "highest_NQR_line_MHz": 115}, "O1": {"Vzz_1e21_V_per_m2": 10.3, "asymmetry": 0.01, "Vzz_axis": "along b (towards a neighbouring Ni)", "isotope": "17O", "quadrupole_coupling_size_MHz": 6.4, "highest_NQR_line_MHz": 1.92}, "O2": {"Vzz_1e21_V_per_m2": -0.67, "asymmetry": 0.06, "Vzz_axis": "along b (towards a neighbouring Ta)", "isotope": "17O", "quadrupole_coupling_size_MHz": 0.415, "highest_NQR_line_MHz": 0.124}, "O3": {"Vzz_1e21_V_per_m2": 3.64, "asymmetry": 0.03, "Vzz_axis": "along its bonds to Ni and Ta", "isotope": "17O", "quadrupole_coupling_size_MHz": 2.25, "highest_NQR_line_MHz": 0.675}}}, "structure": {"cell": {"a": 5.574, "b": 12.463, "c": 5.556}, "sites": [["Sr", "4i", 0, 0.354, 0], ["Sr", "4j", 0, 0.1422, 0.5], ["Ni", "2a", 0, 0, 0], ["Ta", "2c", 0.5, 0, 0.5], ["O", "4i", 0, 0.1562, 0], ["O", "4j", 0, 0.3381, 0.5], ["O", "8o", 0.2524, 0, 0.2515]], "relaxed_in": "r²SCAN+U (U = 2.4 eV on Ni)", "starting_structure": "a calculated one, made by putting other elements into a structure from the Materials Project or the Crystallography Open Database and relaxing it with the learned potential PET-OMat"}, "ground_state": {"method": "r²SCAN+U", "program": "our DFT code", "energy_above_hull_meV_per_atom": 0, "magnetic_order": "ferromagnetic", "kind_of_order_is_decided_in_this_method": false}, "notes_on_the_results": {"notes": ["By Löwdin's projections, O1's p orbital along the axis of Vzz holds 1.48 electrons, and the two across it 1.74 each on average; O2's p orbital along the axis of Vzz holds 1.66 electrons, and the two across it 1.67 each on average; O3's p orbital along the axis of Vzz holds 1.61 electrons, and the two across it 1.69 each on average. These counts move charge from anions to cations, so they compare only between sites with like neighbours, and to about 0.03 electron. In our tests such counts followed large changes of a gradient, but not always those of about 10%.", "The remaining notes are on the crystal's structure and ground state.", "The magnetic order is undecided, since the lowest states are too close to rank with confidence.", "The electrons with a U may settle in several states, and this is the lowest that a search found in this cell."]}, "run_times": {"this_property": ["Our DFT code, r²SCAN+U single point with electric field gradients (14 atoms, 256 k-points, spin-polarised): 25 s on 16 vCPUs (AMD EPYC).", "Our DFT code, r²SCAN+U single point (14 atoms, 256 k-points, spin-polarised): 31 s on 16 vCPUs (AMD EPYC).", "Together these used 15 vCPU-minutes."]}}